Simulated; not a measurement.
{"formula": "Hf5FeZn4", "space_group": "P4/mmm", "property": "electric field gradients and quadrupole couplings", "method": {"name": "r²SCAN", "program": "dft", "known_error": "In our tests on 74 crystals, none a known magnet or with a U, 83 quadrupole couplings lay typically 10% from the measured ones, but small ones can be far off, and in four salts with nearly degenerate d orbitals Fe's Mössbauer splittings were mostly 1.6 to 3 times too large."}, "notes": ["The gradients are for atoms at rest. Vzz is the tensor's principal value of largest size. A coupling is the size of eQVzz/h, for the isotope's tabulated quadrupole moment Q (Stone, IAEA, INDC(NDS)-0833, 2021). A site's number counts its element's sites in the structure's order.", "Spin–orbit coupling is left out, which can move the gradients at and beside Hf. In our tests it moved some heavy elements' by next to nothing, and Bi's in Bi₂Se₃ by over half.", "The gradients are those of the magnetic state, whose order, uneven filling of the orbitals or slight distortion can give a site a gradient or an asymmetry that the structure's symmetry forbids. Where it makes a site's atoms differ, the largest is given. An NQR line leaves out the hyperfine field of that order, which would split it.", "The remaining notes are on the crystal's structure and ground state.", "r²SCAN puts the magnetic metals Cr, Fe and Co too low in energy beside many of their compounds, so one that has been made can seem unstable, most of all where that element is among its competing phases.", "r²SCAN can give a metal moments that are too large, or that the real one lacks, and can choose the wrong order."], "caution": "Some of these results are doubtful; see the notes after them.", "structure": {"cell": {"a": 3.254, "c": 16.353}, "sites": [["Hf", "1a", 0, 0, 0], ["Hf", "2g", 0, 0, 0.2028], ["Hf", "2g", 0, 0, 0.4077], ["Fe", "1d", 0.5, 0.5, 0.5], ["Zn", "2h", 0.5, 0.5, 0.1011], ["Zn", "2h", 0.5, 0.5, 0.3044]], "relaxed_in": "r²SCAN", "starting_structure": "a calculated one from the Alexandria database"}, "values": {"sites": {"Hf1": {"Vzz_1e21_V_per_m2": 0.4, "asymmetry": 0.0, "isotope": "177Hf", "quadrupole_coupling_size_MHz": 32.9, "highest_NQR_line_MHz": 7.05}, "Hf2": {"Vzz_1e21_V_per_m2": 1.23, "asymmetry": 0.0, "isotope": "177Hf", "quadrupole_coupling_size_MHz": 100, "highest_NQR_line_MHz": 21.4}, "Hf3": {"Vzz_1e21_V_per_m2": 2.99, "asymmetry": 0.0, "isotope": "177Hf", "quadrupole_coupling_size_MHz": 243, "highest_NQR_line_MHz": 52.2}, "Fe": {"Vzz_1e21_V_per_m2": -0.42, "asymmetry": 0.0}, "Zn1": {"Vzz_1e21_V_per_m2": 0.19, "asymmetry": 0.0, "Vzz_axis": "along c", "isotope": "67Zn", "quadrupole_coupling_size_MHz": 0.569, "highest_NQR_line_MHz": 0.171}, "Zn2": {"Vzz_1e21_V_per_m2": 0.0}}}, "ground_state": {"method": "r²SCAN", "program": "dft", "energy_above_hull_meV_per_atom": 15, "magnetic_order": "ferromagnetic", "kind_of_order_is_decided_in_this_method": false}, "notes_on_the_results": {"notes": ["At Zn1, a coarser mesh of k-points changes the gradient by 13%.", "At Zn2, Vzz is under 0.005 in size, and is counted as zero.", "At Hf1, Hf2, Hf3 and Fe, a coarser mesh of k-points may change the gradient by up to a quarter, or by 0.04 × 10²¹ V/m² where it is small.", "The remaining notes are on the crystal's structure and ground state.", "The magnetic order is undecided, since the lowest states are too close to rank with confidence."]}, "run_times": {"this_property": ["r²SCAN single point with electric field gradients, 2 runs (10 atoms, spin-polarised): 1.8 min (1,176 k-points) and 2.9 min (2,352 k-points) on 16 vCPUs (Intel Xeon)."]}}